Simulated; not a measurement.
{"formula": "Pd2Sn", "space_group": "Pnma", "property": "lattice thermal conductivity", "of": {"temperature_K": 600}, "method": {"name": "the phonons' Boltzmann equation with three-phonon, four-phonon and isotope scattering but none by electrons, and wave-like tunnelling between branches, on forces from r²SCAN", "program": "The DFT code, phono3py 4.13 and FourPhonon 1.3, with our own scripts for the force constants", "known_error": "In our tests near 300 K, some in PBEsol, crystals that were too anharmonic for this method or had imaginary modes came out at 0.3 to 4 times the measured value."}, "notes": ["In r²SCAN the crystal has no gap, or one of under 0.1 eV. Heat that electrons carry, which is most of a good metal's, is left out, and so is their scattering of phonons. In our test, InAs, InSb and black phosphorus, whose calculated gaps are under 0.1 eV, came within 13% of their measured conductivities. Cu, TiC and θ-TaN came within 15% of the lattice's part in published calculations that have that scattering, but W was 4 times as high. Al was about 2 to 3.5 times as high as published even without it. TiN, HfN, TaC and NbC, which were checked for their high values, were 4 to 9 times as high as published lattice parts.", "An element's sites are numbered in the order in which the structure lists them.", "The supercells' electrons are smeared by 0.2 eV, which weakens any anomaly that comes from the Fermi surface.", "Wavevectors q are in the reciprocal axes of the conventional cell.", "The values leave out spin–orbit coupling."], "caution": "Some of these results are doubtful; see the notes after them.", "structure": {"cell": {"a": 5.701, "b": 4.335, "c": 8.16}, "sites": [["Pd", "4c", 0.0479, 0.25, 0.2079], ["Pd", "4c", 0.1718, 0.25, 0.5603], ["Sn", "4c", 0.205, 0.25, 0.8881]], "relaxed_in": "r²SCAN", "starting_structure": "a calculated one from the Materials Project"}, "values": {"conductivity_W_per_m_K": null}, "ground_state": {"method": "r²SCAN", "program": "dft", "energy_above_hull_meV_per_atom": 0, "magnetic_order": "none"}, "notes_on_the_results": {"notes": ["The conductivity isn't settled, since in displacements as large as thermal motion's at 600 K the cubic forces are 34.3% of the harmonic ones, and we trust force constants of the lattice at rest only up to 30%. The fitted force constants give no imaginary phonon.", "Its phonons' widths are on average 12.8% of their frequencies, where we trust this perturbation theory only up to 8%. The solution itself came to 0.63 W/(m K), as a mean over directions. That and the figures below may be far off, and count as no values. In our tests, crystals that were too anharmonic mostly came out at 0.4 to 0.9 times their measured conductivities, but CuI at 4 times. The force constants were fitted to the forces in 118 randomly displaced supercells, without the long-range forces of Born charges, which need a gap.", "By direction, the solution came to 0.52 W/(m K) along a, 0.65 along b and 0.70 along c.", "The heat capacity is 2.44 MJ/(m³ K). In displacements as large as classical thermal motion's, the cubic forces are 34% of the harmonic ones. The strongest bonds set that figure, which says little of a loosely held atom. Over all the modes, most of which carry little heat, the phonons' widths are on average 12.8% of their frequencies. Four-phonon collisions make 26% of the scattering of those that carry the heat.", "Half of the heat is carried by phonons below 48 cm⁻¹, and nine tenths below 127, in a spectrum that reaches 200. Half is carried by free paths of over 1.3 nm, in modes that hold 2.6% of the heat capacity. Half is carried by phonons that are faster than 1.4 km/s, and half by those that live longer than 0.86 ps. These medians follow whichever modes still carry the heat, so more scattering can raise them.", "By frequency, in steps of 20 cm⁻¹ from zero, the shares of the heat are 14, 30, 17, 11, 6, 9, 8 and 4%, with 2% above 160. By branch, counted from the lowest at each wavevector, the first 6 carry 14, 19, 20, 5, 6 and 4%, and the other 30 together 33%.", "These are the 8 modes with the largest shares of the heat on this mesh of 693 wavevectors, each with its number of equivalent wavevectors, its frequency, speed and lifetime, and their joint share: branch 3 at q = (0, 1/11, 0), ×2, 30 cm⁻¹, 4.2 km/s, 5.6 ps, 3.5%; branch 3 at q = (1/9, 0, 0), ×2, 25 cm⁻¹, 3.7 km/s, 6.6 ps, 3.0%; branch 3 at q = (0, 0, 1/7), ×2, 26 cm⁻¹, 4.2 km/s, 5.3 ps, 2.7%; branch 3 at q = (0, 1/11, 1/7), ×4, 38 cm⁻¹, 3.9 km/s, 2.7 ps, 2.4%; branch 3 at q = (1/9, 0, 1/7), ×4, 33 cm⁻¹, 3.5 km/s, 2.7 ps, 1.8%; branch 3 at q = (1/9, 1/11, 0), ×4, 37 cm⁻¹, 3.6 km/s, 2.0 ps, 1.6%; branch 2 at q = (1/9, 0, 1/7), ×4, 18 cm⁻¹, 1.9 km/s, 7.1 ps, 1.5%; branch 2 at q = (1/9, 1/11, 1/7), ×8, 20 cm⁻¹, 1.9 km/s, 3.9 ps, 1.4%. The modes nearest Γ also stand for the longer waves that the mesh misses, so their shares, and those of the lowest frequencies, depend on the mesh. The four-phonon rates are sampled at random, so the lifetime and share of a mode that is scattered mostly that way can be far off.", "It would be 21% higher without four-phonon scattering, the same with one isotope of each element, and the same by relaxation times. Tunnelling between modes gives 47% of it, or 0.29 W/(m K), which is left out of the shares of the heat above. Our own correction for the longest sound waves, which phono3py's mesh samples poorly, gives 6% of the conductivity. In grains of 100 nm, whose walls scatter every phonon, it is 0.61 W/(m K), or 97% as much. Of the heat in those grains, tunnelling aside, half is carried below 50 cm⁻¹ and nine tenths below 128, and the lowest three branches carry 50%. With the bulk crystal's tunnelling, the conductivity within such a grain is 0.50 W/(m K) along a, 0.64 along b and 0.68 along c. Tunnelling isn't calculated again for the mean values without four-phonon scattering, with one isotope of each element and in grains, but is held at 0.29 W/(m K).", "By the fitted force constants, the lowest optical mode at Γ is 41 cm⁻¹, moving the atoms mostly along b, with 69% of its kinetic energy on Pd (40% on Pd2 and 28% on Pd1) and 31% on Sn; and the lowest mode of the waves that double the cell, at q = (0, 0, 1/2), is 29 cm⁻¹, moving the atoms mostly along b, with 65% of its kinetic energy on Pd (35% on Pd2 and 30% on Pd1) and 35% on Sn. Under 40 cm⁻¹ the fit can be off by tens of cm⁻¹, and can hide a weak instability.", "At 600 K its phonons are strongly damped. Heat then also shifts their frequencies, which is left out, and can change the value by a third or more.", "A separate calculation of its harmonic spectrum, by frozen waves, found no imaginary mode at its own wavevectors."]}, "run_times": {"this_property": ["Drawing of randomly displaced supercells: 2 s on 4 vCPUs (AMD EPYC).", "r²SCAN single point, 122 runs: from 22 s (36 atoms, 30 k-points) to 1.9 min (60 atoms, 4×4×4 k-mesh) on 16 vCPUs (AMD EPYC), summing to 95 min.", "phono3py and FourPhonon, phonon Boltzmann transport with three-phonon scattering and randomly sampled four-phonon processes, after a fit of force constants to given forces (12 atoms, 693 three-phonon q-points): 2.8 min on 16 vCPUs (AMD EPYC).", "Together these used 26 vCPU-hours."]}}